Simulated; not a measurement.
{"formula": "FrCuCl2", "space_group": "Cmcm", "property": "refractive index and optical absorption", "method": {"name": "r²SCAN+rVV10 by independent particles, moved to HSE06's gap, without excitons, local fields, phonons or spin–orbit coupling", "program": "dft", "known_error": "In our tests on 54 crystals with direct gaps over 1.2 eV, it missed the refractive index measured below the gap by 3% on average, while Abbe numbers were about a quarter too high, and absorption near the edge was often only half the measured."}, "notes": ["The onsets share the error of HSE06's gap. In our tests on 80 compounds of Cu or Ag, HSE06 missed the measured gap by 0.35 eV on average, and was usually too narrow.", "The remaining notes are on the crystal's structure and ground state.", "Nearly all the compounds of Fr from which the hull is built are copies of like elements' compounds, so a missing competing phase is likelier than usual.", "r²SCAN binds monovalent Cu in halides too weakly against divalent Cu and the metal, by 0.3 to 0.5 eV for each Cu atom in our tests against measurement. So it makes the real CuCl, CuBr and CuI unstable, and halides with less Cu too stable.", "r²SCAN+rVV10 puts Cu's and Ag's filled d levels too high, so such a compound's gap is typically 1 to 2 eV too narrow, and can close."], "structure": {"cell": {"a": 4.141, "b": 18.122, "c": 5.77}, "sites": [["Fr", "4c", 0, 0.094, 0.25], ["Cu", "4c", 0, 0.3049, 0.25], ["Cl", "4c", 0, 0.429, 0.25], ["Cl", "4c", 0, 0.7522, 0.25]], "relaxed_in": "r²SCAN+rVV10", "starting_structure": "a guess, made by putting other elements into another crystal's structure, with its cell estimated from like compounds, by learned potentials and a fit to DFT's volumes"}, "values": {"refractive_index_at_long_wavelengths": 1.84, "electronic_permittivity": 3.39, "refractive_index_at_589_nm": 1.88, "refractive_index_at_589_nm_by_polarisation": {"along a": 1.92, "along b": 1.88, "along c": 1.83}, "birefringence_at_long_wavelengths": 0.078, "birefringence_at_589_nm": 0.092, "abbe_number": 33, "onset_of_direct_absorption_at_1_per_μm_eV": 3.74, "onset_above_band_gap_eV": 0.14, "onset_of_direct_absorption_at_10_per_μm_eV": 5.2, "direct_absorption_at_589_nm_per_μm": 0, "efficiency_of_an_ideal_solar_cell_0.5_μm_thick_by_direct_absorption_percent": 0.5}, "ground_state": {"method": "r²SCAN+rVV10", "program": "dft", "energy_above_hull_meV_per_atom": 31, "magnetic_order": "none"}, "notes_on_the_results": {"notes": ["Every transition is moved up by 1.31 eV, which makes the least direct gap 3.59 eV, as in HSE06. That is also its band gap.", "The transition across r²SCAN+rVV10's least direct gap, at Γ, is weak: its Kane energy 2|p|²/m is 0.30 eV, as a mean over polarisations (0.00 along a, 0.91 along b and 0.00 along c). The first transition at that point whose mean Kane energy is 1 eV or more lies 1.00 eV higher.", "Some polarisation reaches 1 per μm at 3.69 eV, and at 4.65 eV all of them do, a spread of 0.96 eV. By axis, it is first reached at 3.71 eV along a, 3.69 eV along b and 4.65 eV along c.", "Up to 11 eV, the mean ε₂, smoothed by 0.1 eV, has peaks of 2.0 at 6.5 eV and 4.7 at 9.8 eV."]}, "run_times": {"this_property": ["HSE06 single point (8 atoms, 48 k-points): 20 s on 16 vCPUs (Intel Xeon).", "r²SCAN+rVV10 single point with independent-particle optics, 2 runs (8 atoms, 80 k-points): 35 s (1 k-point for the optics, 15 empty bands) and 3.9 min (40 empty bands, k·p interpolation between the k-points) on 4 vCPUs (Intel Xeon).", "Together these used 23 vCPU-minutes."]}}